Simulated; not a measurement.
{"formula": "Mg4PtAu3", "space_group": "P4/mmm", "property": "Mössbauer parameters", "of": {"nucleus": "197Au"}, "method": {"name": "r²SCAN", "program": "dft", "known_error": "Those of linear gold(I) were 11 to 38% too small, and those of square-planar gold(III) up to 1.9 mm/s off, most of all where the measured one is near zero."}, "notes": ["Spin–orbit coupling is left out, which can move the gradients at and beside Pt and Au. In our tests it moved some heavy elements' by next to nothing, and Bi's in Bi₂Se₃ by over half.", "The line was fitted to shifts from −1.47 to +2.45 mm/s, so one outside that range may be further off."], "caution": "Some of these results are doubtful; see the notes after them.", "values": {"sites": {"Au1": {"isomer_shift_mm_per_s": null, "quadrupole_splitting_mm_per_s": 0.39, "Vzz_1e21_V_per_m2": 3.68, "asymmetry": 0, "Vzz_axis": "along c"}, "Au2": {"isomer_shift_mm_per_s": null, "quadrupole_splitting_mm_per_s": -0.37, "Vzz_1e21_V_per_m2": -3.48, "asymmetry": 0, "Vzz_axis": "along c (towards a neighbouring Pt)"}}}, "structure": {"cell": {"a": 3.236, "c": 12.974}, "sites": [["Mg", "2g", 0, 0, 0.1158], ["Mg", "2g", 0, 0, 0.3718], ["Pt", "1c", 0.5, 0.5, 0], ["Au", "1d", 0.5, 0.5, 0.5], ["Au", "2h", 0.5, 0.5, 0.2436]], "relaxed_in": "r²SCAN", "starting_structure": "a calculated one from the Alexandria database"}, "ground_state": {"method": "r²SCAN", "program": "dft", "energy_above_hull_meV_per_atom": 7, "magnetic_order": "none"}, "notes_on_the_results": {"notes": ["The parameters are for atoms at rest. Velocities are for the γ ray of 77.3 keV. The splitting has the sign of eQVzz, for the ground level's tabulated quadrupole moment Q of +547 mb (Stone, IAEA, INDC(NDS)-0833, 2021). A site's number counts its element's sites in the structure's order.", "At Au1 the isomer shift comes out as +4.41 mm/s.", "At Au2 the isomer shift comes out as +4.23 mm/s.", "At Au2, a coarser mesh of k-points changes the quadrupole splitting by 0.02 mm/s.", "By Löwdin's projections in the DFT code, Au1's d orbitals hold 9.83 electrons, and dxy + dx²−y² − (dxz + dyz)/2 − dz² is 0.00, with z along the axis of Vzz; Au2's d orbitals hold 9.83 electrons, and dxy + dx²−y² − (dxz + dyz)/2 − dz² is 0.00, with z along the axis of Vzz. These counts move charge from anions to cations, so they compare only between sites with like neighbours, and to about 0.03 electron. A positive imbalance makes Vzz more positive, but uneven p orbitals, which aren't counted, often outweigh it.", "The isomer shift is against a source in Pt, from the density at the nucleus by a straight line that is fitted to the measured shifts of 12 sites. It misses those by nearly a fifth of their range, so the shift isn't given as a value."]}, "run_times": {"this_property": ["r²SCAN single point with electric field gradients (8 atoms, 2,888 k-points): 42 s on 4 vCPUs (Intel Xeon).", "r²SCAN single point with electric field gradients on a coarser k-mesh as a check (8 atoms, 1,350 k-points): 83 s on 4 vCPUs (Intel Xeon).", "r²SCAN single point (8 atoms, 676 k-points): 19 s on 4 vCPUs (AMD EPYC).", "Together these used 9.6 vCPU-minutes."]}}